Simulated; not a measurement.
{"formula": "SiSe2", "space_group": "I-42d", "property": "point defect", "of": {"defect": "As on Se's site"}, "method": {"name": "r²SCAN+rVV10 supercell at one k-point, searched from several starting structures in PBEsol, corrected for its size, and set against HSE06's band edges", "program": "VASP 6.6.1, with our DFT code for the band edges and the permittivity, and pydefect 0.10.1 for the correction", "known_error": "Twenty-four acceptors' levels were 0.26 eV from measured ones on average, and mostly too deep; formation energies were 0.5 eV off for Schottky and Frenkel pairs, nearly all in halides, and a like calculation of neutral oxygen vacancies was 0.8 eV off."}, "notes": ["Charges from +1 to −1 were calculated, in a supercell of 48 atoms whose images lie 11.6 Å apart. There, at one mean-value k-point, away from Γ, VASP relaxed nine defect structures with PBEsol, and then, with r²SCAN+rVV10, the best at each charge that the defect held. A relaxation stops, often at its first step in the second functional, once it is predicted to gain under 4 meV more in the first or 8 meV in the second, and that gain is counted. One that runs out of steps may have up to 50 meV left. The size correction (after Kumagai and Oba) uses a static permittivity of 7.8 to 8.6 by axis.", "The remaining notes are on the crystal's structure and ground state.", "The gap in r²SCAN+rVV10 is typically 20 to 30% too narrow, by our tests."], "caution": "Some of these results are doubtful; see the notes after them.", "structure": {"cell": {"a": 5.784, "c": 9.17}, "sites": [["Si", "4a", 0, 0, 0], ["Se", "8d", 0.2334, 0.25, 0.125]], "relaxed_in": "r²SCAN+rVV10", "starting_structure": "a calculated one from the Alexandria database"}, "values": {"host_band_gap_eV": 3.27, "stable_charges": [1, 0, -1], "transition_levels": [{"charges": "+1/0", "above_valence_band_eV": 0.3, "below_conduction_band_eV": 2.98}, {"charges": "0/-1", "above_valence_band_eV": 1.54, "below_conduction_band_eV": 1.74}], "formation_energy_with_fermi_level_at_valence_band_top_eV": {"+1": 0.74, "0": 1.04, "-1": 2.58}, "formation_energy_with_fermi_level_in_mid_gap_eV": 0.94, "growth_for_these_energies": {"favours_the_defect": "most", "chemical_potentials_from_elements_at_0_K_eV": {"As": -0.19, "Se": -0.75}, "in_equilibrium_with": ["solid SiAsSe (structure by analogy)"]}, "unpaired_electrons": {"+1": 0, "0": 1, "-1": 0}, "capture_of_a_carrier": {"charge_before": 0, "captures": "electron", "zero_phonon_line_eV": 1.74, "relaxation_energy_eV": 0.33, "mean_phonon_energy_meV": 42, "huang_rhys_factor": 7.9, "classical_barrier_to_nonradiative_capture_eV": 1.48, "emission_peak_if_radiative_eV": 1.41, "emission_width_at_300_K_eV": 0.34}}, "ground_state": {"method": "r²SCAN+rVV10", "program": "our DFT code", "energy_above_hull_meV_per_atom": 0, "magnetic_order": "none"}, "notes_on_the_results": {"notes": ["Aligned by the mean electrostatic potential, HSE06's valence-band top lies 0.31 eV below r²SCAN+rVV10's, and its conduction-band bottom 0.23 eV above r²SCAN+rVV10's, whose gap is 2.74 eV with the supercell's settings. Unless it is said below, a deep level stays put while those edges move, so its depth changes by that edge's shift.", "At a charge of −1, it has 2 Si at 2.27 Å, where Se had 2 Si at 2.29 Å. At a charge of 0, with one unpaired electron and 68% of the atoms' spin on one As, it has 2 Si at 2.36 Å, where Se had 2 Si at 2.29 Å. At a charge of +1, it has 2 Si at 2.44 to 2.51 Å and 1 Se at 2.72 Å, where Se had 2 Si at 2.29 Å, and lies 0.9 Å off the site.", "At a charge of 0 the defect can capture an electron from the conduction-band bottom, which frees 1.74 eV. The atoms then move, by 2.8 amu^½ Å in mass-weighted distance, and give 0.33 eV to phonons, so the emission peaks at 1.41 eV. Of that relaxation, 0.07 eV is the correction for the cell's size, mostly for the ions' polarisation beyond it. The motion and its forces are only those within the cell. By the forces that set off that motion, the phonons' mean energy is 42 meV, and so the Huang–Rhys factor is 7.9. That makes the band 0.28 eV wide at half its height in the cold, and 0.34 eV at 300 K. The two states' parabolas cross 1.5 eV up, which is the classical barrier to capture without light. Any error in HSE06's gap passes into these energies. Stiff modes rule the phonons' mean energy, so the Huang–Rhys factor is a lower bound. In our tests in GaN, this method's emission peaks were 0.15 to 0.9 eV too low.", "With the Fermi level less than 0.70 eV below the conduction-band bottom its energy is below zero, so it would form until it had pushed the Fermi level back.", "The level (+1/0) lies inside r²SCAN's own valence band, and would leave the gap if it moved with that edge to HSE06's. Only the nearest neighbours are listed, so longer bonds may be left out. HSE06 often makes so wide a gap too narrow, by a few tenths of an eV or, in the widest, by over 2 eV, so levels may lie further from one edge or both than is given, and one just inside the true gap may be missed. The edges' error also passes into the formation energies of charged states, and of those with a shallow or localised carrier.", "Another form of this crystal is 4 meV per atom lower, so this one may be unstable to a distortion that this supercell can't hold."]}, "run_times": {"this_property": ["Our DFT code, r²SCAN single point, 2 runs (6 atoms): 6 s (75 k-points) and 8 s (245 k-points) on 4 vCPUs (AMD EPYC).", "Our DFT code, r²SCAN single point with band energies, 3 runs (6 atoms, 75 k-points): from 7 s (bands at 17 k-points) to 12 s (bands at 60 k-points) on 4 vCPUs (AMD EPYC), summing to 27 s.", "Our DFT code, HSE06 single point with band energies (6 atoms, 75 k-points, bands at 4 k-points): 46 s on 16 vCPUs (Intel Xeon).", "Our DFT code, r²SCAN single point with band energies (6 atoms, 5×5×5 k-mesh, bands at 4 k-points): 12 s on 4 vCPUs (Intel Xeon).", "Our DFT code, r²SCAN DFPT Γ-point phonons, permittivity and Born charges with their ground state (6 atoms, 5×5×5 k-mesh, further k-points of its own for the field's response): 9 s on 16 vCPUs (AMD EPYC).", "pydefect, finite-size charge corrections, 10 runs: 2 to 3 s each on 4 vCPUs (AMD EPYC), summing to 27 s.", "Its runs, timed or not, include those on the perfect crystal, and any on an element, but not those behind its hull of competing phases."]}}